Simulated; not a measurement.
{"defect": "interstitial Cl", "place": "1.8 Å from the electrode's outer plane at interface 1", "stack": "amorphous HfO₂ between Ru(0001) electrodes", "series": ["Interstitial Cl, in a stack of amorphous HfO₂ between Ru(0001) electrodes, by its depth", "Interstitials at interface 1, in a stack of amorphous HfO₂ between Ru(0001) electrodes, by the element", "Interstitial Cl at the interface, for amorphous HfO₂ between electrodes, by the electrode"], "model": "The clean cell has 204 atoms and an area of 95 Å², with sides of 9.8 and 9.8 Å. It repeats the electrode and the oxide with no vacuum, so it's a shorted capacitor with two interfaces, whose outer planes of metal are 19.0 Å apart. The electrode is 5 atomic planes of hcp Ru(0001). It has r²SCAN's lattice. The oxide has its exact formula, with no further oxygen for the electrode. So thin a glass lies partly in layers along the electrodes. The learned potential PET-MAD melted the oxide and cooled it over 19 ps to its bulk's density, with springs that kept the electrode whole and the layers from mixing. r²SCAN took the lowest of 2 such stacks, tried 14 local disturbances on it (none of the last round lowered it by over 0.06 eV), and relaxed its atoms and period. It is one model, and a real interface has many structures. A barrier comes from a straight line through the oxide's inner potentials, extended towards the metal, though in a glass they can bend. ", "method": "Plane-wave PAW DFT, with waves that fade out about a cutoff of 510 eV and end at 561, a shifted 2×2×1 k-mesh and 0.2 eV of Gaussian smearing, extrapolated to none. The meta-GGA r²SCAN relaxed all the atoms. The screened hybrid HSE06, the meta-GGA LAK and the GGA PBEsol are single points on its structures. Each functional's last run had a search for lower electronic states, and a free spin unless a note says otherwise. A hybrid gives the oxide the widest gap of these, and is the least suited to the metal. The learned potential PET-MAD tried it in 14 voids of this region, and relaxed 29 more starts around the best. r²SCAN relaxed 4 of the resulting forms. Before r²SCAN's lowest form was chosen, another learned potential relaxed 64 distortions of the best so far, which gave no new form to try. The lattice is the clean stack's. Every formation energy includes r²SCAN's step to a 4×4×1 mesh, which is +0.03 eV. The oxide's band edges are its bulk's in the same functional, lined up by the potential at its inner atoms. A glass's lie in the tails of its bands. The cell is neutral, so any charge on the defect comes from the electrodes, whose Fermi level sets it. Every value is for this cell's 10.5 × 10¹³ defects per cm², with no correction to a lone defect. Inside the oxide that density favours smaller charges, lowers a positive defect's levels and raises a negative one's. No value has vibrations or temperature.", "known_errors": "Against 10 measured barriers for electrons, in stacks with stoichiometric interfaces, HSE06 was 1.34 eV off on average (42% of their size), mostly too low. That failed our check, as it did no better between like cases than predicting no change. Against 8 measured barriers for electrons, in stacks with oxidised interfaces, HSE06 was 0.80 eV off on average (25% of their size), mostly too low. That failed our check, as it did no better between like cases than predicting no change. A defect's shift of the barrier had the measured sign in 9 of 9 cases in HSE06, as a median over sites, though 7 of those medians were under 0.1 eV. No formation energy or size of a shift was checked. Where this model's barriers differ from a real gate's, a defect inside the oxide can take another charge there, and its energy differs by about its charge times that. In r²SCAN, doubling the cell's area (at one k-point) lowered the formation energies of charged defects inside the oxide by 0.07 to 0.21 eV in HfO₂ (four cases, averaging 3.5% of their mean size) and by 0.4 to 0.5 eV in SiO₂ (three, 23%). It moved two in amorphous Al₂O₃ by −0.1 and +0.7 eV, the second of which had rebuilt the small cell's glass, and two at an interface by up to 0.06 eV. A harder search, from other random starts, agreed within 0.02 eV in 22 of 23 sampled cases, and lowered one O vacancy in a glass by 1.4 eV (23%). Both used only PET-MAD. Further starts from another learned potential lowered 5 of 50 cases by over 0.1 eV, by a median of 0.4 eV (19%) and up to 4.8, and the method says whether this case had those. No search annealed, so a lower form can still be missed, above all in a glass.", "notes": ["With a free spin HSE06 makes a false magnet of this electrode (0.26 μB on its average atom), so its values here have no spin."], "conventions": "A formation energy exchanges atoms with Cl₂ molecules. Edges and peaks count from the Fermi level, and the near atoms' places from the defect, with z rising through the oxide from interface 1 to 2. The barrier runs from the Fermi level to the oxide's conduction edge. The bands' shift fades towards a far electrode because the two are shorted. The barrier's shift follows that of the bands back to the nearer interface, and a positive one raises the electrode's effective work function. A peak is one in the density of Kohn–Sham states on the oxide's atoms near the defect, between −5 and +2.8 eV, and isn't a charge transition level. An orbital of both spins that lay wholly on those atoms would count as two states.", "formation_energy_eV": {"HSE06": -1.62, "LAK": -1.28, "r²SCAN": -1.66, "PBEsol": -1.83}, "electron_barrier_of_the_clean_interface_eV": {"HSE06": 2.34, "LAK": 1.93, "r²SCAN": 1.87, "PBEsol": 1.6}, "shift_of_that_barrier_eV": {"HSE06": 0.05, "LAK": 0.04, "r²SCAN": 0.04, "PBEsol": 0.02}, "agreement_of_the_functionals": {"formation_energy": "the same sign in all, with a spread of 0.55 eV, or 34% of its mean size", "shift_of_the_barrier": "within 0.02 eV of zero in some, with a spread of 0.03 eV"}, "relaxed_structure": {"r²SCAN": {"bonds_angstrom": {"Cl205": {"Ru75": 2.38, "Ru72": 2.43, "Ru61": 2.44}}, "largest_move_of_a_host_atom_angstrom": {"within 5 Å": 0.24, "beyond": 0.05}, "near_atoms_angstrom": {"Cl205": [0.0, 0.0, 0.0], "Ru75": [-0.41, 1.44, -1.85], "Ru72": [1.43, -0.5, -1.89], "Ru61": [-1.15, -1.1, -1.85], "O155": [-2.21, -0.64, 1.48], "O132": [0.32, -2.7, 0.3], "O125": [0.91, 2.19, 1.49], "O183": [2.77, 0.9, 0.08], "Hf108": [-1.66, -2.55, 1.03], "O204": [0.08, 0.35, 3.5], "Ru71": [2.26, 2.0, -1.83], "Ru73": [0.63, -3.07, -1.77], "Ru64": [-3.0, 0.81, -1.89], "Hf167": [-3.4, 1.03, 0.96], "Hf157": [-0.44, 3.54, 0.94], "Hf77": [3.53, -0.64, 1.1], "O86": [-2.4, 3.15, 0.57]}}}, "other_minima_without_the_electronic_search": {"r²SCAN": [{"eV_higher": 0.51, "bonded_to": "one Hf and one Ru"}]}, "electrons": {"HSE06": {"oxide_edges_nearest_the_defect_in_the_clean_stack_eV": {"valence": -3.22, "conduction": 2.34}, "those_edges_as_the_layer_of_defects_shifts_them_eV": {"valence": -3.16, "conduction": 2.39}, "peaks_that_it_adds_in_that_gap": "none found", "bader_electrons_gained_by_the_electrode": -0.4, "bader_charges": {"Cl205": -0.46, "Ru75": 0.04, "Ru72": 0.15, "Ru61": 0.03}, "their_changes_from_the_clean_stack": {"Ru75": 0.13, "Ru72": 0.05, "Ru61": 0.08}, "shift_of_the_oxide's_bands_eV_by_distance_from_that_interface": {"4 Å": 0.06, "7 Å": 0.03, "10 Å": 0.03, "13 Å": 0.02, "15 Å": 0.0}}, "LAK": {"oxide_edges_nearest_the_defect_in_the_clean_stack_eV": {"valence": -2.66, "conduction": 1.93}, "those_edges_as_the_layer_of_defects_shifts_them_eV": {"valence": -2.61, "conduction": 1.97}, "peaks_that_it_adds_in_that_gap": "none found", "bader_electrons_gained_by_the_electrode": -0.46, "bader_charges": {"Cl205": -0.53, "Ru75": 0.06, "Ru72": 0.15, "Ru61": 0.04}, "their_changes_from_the_clean_stack": {"Ru75": 0.14, "Ru72": 0.07, "Ru61": 0.1}, "spin_on_the_near_atoms_muB": 0.31, "shift_of_the_oxide's_bands_eV_by_distance_from_that_interface": {"4 Å": 0.05, "7 Å": 0.02, "10 Å": 0.02, "13 Å": 0.02, "15 Å": 0.0}}, "r²SCAN": {"oxide_edges_nearest_the_defect_in_the_clean_stack_eV": {"valence": -2.58, "conduction": 1.87}, "those_edges_as_the_layer_of_defects_shifts_them_eV": {"valence": -2.54, "conduction": 1.91}, "peaks_that_it_adds_in_that_gap": "none found", "bader_electrons_gained_by_the_electrode": -0.41, "bader_charges": {"Cl205": -0.48, "Ru75": 0.05, "Ru72": 0.15, "Ru61": 0.03}, "their_changes_from_the_clean_stack": {"Ru75": 0.13, "Ru72": 0.06, "Ru61": 0.09}, "spin_on_the_near_atoms_muB": 0.0, "shift_of_the_oxide's_bands_eV_by_distance_from_that_interface": {"4 Å": 0.04, "7 Å": 0.02, "10 Å": 0.02, "13 Å": 0.01, "15 Å": 0.0}}, "PBEsol": {"oxide_edges_nearest_the_defect_in_the_clean_stack_eV": {"valence": -2.29, "conduction": 1.6}, "those_edges_as_the_layer_of_defects_shifts_them_eV": {"valence": -2.27, "conduction": 1.63}, "peaks_that_it_adds_in_that_gap": "none found", "bader_electrons_gained_by_the_electrode": -0.37, "bader_charges": {"Cl205": -0.42, "Ru75": 0.04, "Ru72": 0.14, "Ru61": 0.03}, "their_changes_from_the_clean_stack": {"Ru75": 0.12, "Ru72": 0.04, "Ru61": 0.08}, "spin_on_the_near_atoms_muB": 0.0, "shift_of_the_oxide's_bands_eV_by_distance_from_that_interface": {"4 Å": 0.03, "7 Å": 0.01, "10 Å": 0.01, "13 Å": 0.01, "15 Å": 0.0}}}, "run_times": ["survey of an interstitial's places with the learned potential PET-MAD (205 atoms): 195 s on 16 vCPUs (AMD EPYC).", "search of the defect's forms with the learned potential PET-MAD (205 atoms): 287 s on 16 vCPUs (AMD EPYC).", "relaxation with r²SCAN, 5 runs (204 to 205 atoms): 102 to 835 s each on 16 vCPUs (AMD EPYC, AMD EPYC 9755, Intel Xeon 6975P-C, Intel Xeon Platinum 8488C).", "single point with r²SCAN, 4 runs (204 to 205 atoms): 483 to 2,958 s each on 16 vCPUs (AMD EPYC, AMD EPYC 9755, Intel Xeon 6975P-C).", "relaxations with a learned potential, and not DFT (205 atoms): 9 s on one shared H100.", "single point with HSE06, 2 runs (204 atoms): 66 to 1,235 s each on one H200.", "single point with HSE06 (205 atoms): 3,302 s on 32 vCPUs (AMD EPYC 9755).", "single point with LAK, 2 runs (204 to 205 atoms): 6,884 to 11,005 s each on 16 vCPUs (AMD EPYC, Intel Xeon).", "single point with PBEsol, 2 runs (204 to 205 atoms): 479 to 1,395 s each on 16 vCPUs (AMD EPYC, AMD EPYC 9755)."]}